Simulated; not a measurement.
{"compound": "Os(C5Me5)(C6H9O)", "formula": "C16H24OOs", "g_per_mol": 422.6, "ligands_with_charges_guessed_from_their_bond_lengths": {"C5Me5": "Cc1c(C)c(C)[c-](C)c1C, bound by 5 C in the start", "C6H9O": "C=C(C)C=C(C)[O-], bound by 4 C and 1 O in the start"}, "crystal": "This packing is hypothetical. The start is the measured structure of Ru(C5Me5)(C6H9O) (at 293 K, Navarro Clemente et al., 2002, doi:10.1021/om010735s; COD 4060789), with its Ru replaced by Os. A real crystal of the compound, if there is one, may pack or join in another way, which would probably make it less volatile. As it's used here, it's in P2_12_12_1 and is made of molecules, with 4 C16H24OOs in a primitive cell.", "method": "Plane-wave PAW DFT in VASP 6.6.1, at 520 eV, without spin–orbit coupling. rev-vdW-DF2 relaxed the crystal, with its cell and in its starting symmetry unless a mode at Γ proved clearly unstable, and the free molecule. r²SCAN-D4, r²SCAN+rVV10 and, in all but the dearest crystals, PBE0-D4 are single points on those structures. The compound is taken to stay this crystal and to evaporate whole: melting, other crystal forms, the loss of a ligand and decomposition weren't calculated, so a value doesn't show that it can be sublimed. Each molecule is in a cube that keeps it over 9 Å from its images, with a dipole correction. The crystal's k-mesh is 2×2×2 for its energies, in a primitive cell of 10.4×11.0×12.6 Å, and repeats over at least 10.5 Å for its relaxation. PBE0's exact exchange is cut off at 7 Å in both phases. No larger or smaller molecule was tried in the vapour. Its vibrations weren't calculated, so it has no vapour pressure, and the crystal's stability is untested.", "known_errors": ["In a check against measurements, rev-vdW-DF2 met our marks for enthalpies and temperatures, but missed our mark for changes between like compounds. They're mostly halides, carbonyls, cyclopentadienyls and β-diketonates, with no amide or alkoxide. Some vibrations, single points and gases' shapes were redone after its first scores.", "On 69 measured crystals the enthalpy's mean error was 13% in rev-vdW-DF2, 13% in r²SCAN-D4, 19% in r²SCAN+rVV10 and 11% in PBE0-D4, with biases of +8%, +3%, +17% and +3%. Part of that is the measurements', as two of one compound differ by 13% on average, in the 39 that have several. In rev-vdW-DF2 the change between 92 like pairs was off by 14 kJ/mol (81% of its mean size), with the right sign in 40 of the 53 changes of 10 kJ/mol or more.", "On 29, the kelvins at which a measured pressure is reached were off by 8%, 12%, 8% and 12%, in that order of methods, and the pressures by a mean 1.0, 1.6, 1.0 and 1.7 powers of ten. For the 16 metal-organics, hypothetical packings included, log10 of the calculated pressure over the measured one averaged +1.2, +1.9, +0.1 and +2.4, and 9 M(acac)3's entropies of sublimation were 12 to 20% too high, which r²SCAN+rVV10's high enthalpies offset.", "Hypothetical packings were off by 24% in 25 enthalpies and 15% in 6 temperatures, in rev-vdW-DF2. The worst temperature, ZrBr4's, was off by -44%.", "A second DFT program, our DFT code, repeated 44 early crystals' static energies on the same structures. It differed by a mean 1.5% in r²SCAN+rVV10, but was always lower in rev-vdW-DF2: by 4 to 7% for compounds with carbon, and by up to 18% for halides.", "In small crystals, 680 eV (six tested) or finer grids (five) moved the static energies by 0.6% at most. Another 3 Å on the least vacuum and the mesh's least repeat (eleven) moved them by up to 0.3%, or 2% in SbI3. A larger cell for the vibrations moved six crystals' entropies by up to 1.6%, and their lowest optical modes by up to 7%, but in 39 whose first cell had forces of over 0.04 eV/Å it moved the entropy by up to 6%, and in 17 of those a low mode by 10 to 58%. ", "For a random 30 early molecules of over 35 atoms, a longer search of the gas's shapes, from another seed, gained at most 0.6 kJ/mol (0.3% of the static energy). "], "spin": {"net_unpaired_electrons": "0", "about": "No other spin of the crystal's own molecule was calculated."}, "sublimation": [{"change": "Os(C5Me5)(C6H9O), crystal → Os(C5Me5)(C6H9O), gas", "static_energy_kJ_per_mol": {"rev-vdW-DF2": 115.4, "r²SCAN-D4": 104.1, "r²SCAN+rVV10": 120.9, "PBE0-D4": 100.0, "range": "20.9 kJ/mol, 19% of their mean size"}, "enthalpy_at_298_K_kJ_per_mol_guessed_as_2RT_less": {"rev-vdW-DF2": 110.5, "r²SCAN-D4": 99.2, "r²SCAN+rVV10": 115.9, "PBE0-D4": 95.0, "range": "20.9 kJ/mol, 20% of their mean size"}}], "parts_of_the_first_static_energy_kJ_per_mol": {"parting_the_rigid_molecules_in_rev-vdW-DF2": 120.0, "their_relaxing_in_the_gas_in_rev-vdW-DF2": -4.6, "the_D4_term_of_r²SCAN-D4": 66.1, "the_D4_term_of_PBE0-D4": 105.7}, "in_rev-vdW-DF2": {"mean_bonds_Å": {"relaxed_crystal": {"Os–O": 2.182, "Os–C": 2.195}, "gas": {"Os–O": 2.174, "Os–C": 2.197}}, "crystal": {"density_g_per_cm3": 1.927, "short_contacts_between_molecules_Å": {"O···H": 2.39, "H···H": 2.16, "C···H": 2.8}, "space_group": "P2_12_12_1", "hall_symbol": "P 2ac 2ab", "cell_Å_and_degrees": [10.433, 11.038, 12.648, 90.0, 90.0, 90.0], "fractional_sites": "Os 0.1439 0.3015 0.2343; O 0.9597 0.3927 0.2526; C 0.8426 0.2196 0.1801; C 0.1838 0.1517 0.4591; C 0.3368 0.5206 0.1485; C 0.1117 0.4146 0.9952; C 0.4532 0.2973 0.2760; C 0.1141 0.1273 0.0158; C 0.3158 0.0542 0.1950; C 0.1454 0.3686 0.3948; C 0.0032 0.2006 0.3326; C 0.9383 0.2741 0.2549; C 0.1069 0.2432 0.3974; C 0.2900 0.3926 0.1417; C 0.1954 0.3432 0.0684; C 0.3456 0.2900 0.1981; C 0.1945 0.2137 0.0783; C 0.2846 0.1803 0.1602; H 0.7447 0.2420 0.2071; H 0.8547 0.2582 0.1005; H 0.8514 0.1203 0.1767; H 0.1501 0.1494 0.5419; H 0.1748 0.0598 0.4259; H 0.2860 0.1771 0.4616; H 0.4173 0.5366 0.0934; H 0.2609 0.5860 0.1286; H 0.3705 0.5415 0.2289; H 0.1575 0.4256 0.9170; H 0.0189 0.3691 0.9830; H 0.0923 0.5056 0.0269; H 0.5468 0.3030 0.2352; H 0.4442 0.3783 0.3263; H 0.4558 0.2175 0.3282; H 0.0945 0.0443 0.0613; H 0.0217 0.1676 0.9924; H 0.1643 0.1003 0.9424; H 0.3897 0.0141 0.1433; H 0.3537 0.0535 0.2762; H 0.2305 0.9954 0.1934; H 0.0740 0.4408 0.3991; H 0.2358 0.3880 0.4351; H 0.9900 0.1024 0.3260"}, "gas": {"Os(C5Me5)(C6H9O)": {"search": "The learned potential OrbMol-v2 relaxed 24 shaken starts, with any groups turned, and no other isomer tried. DFT relaxed the shape that it has in the crystal's start, and the potential's lowest. They ended within 0.3 kJ/mol. One ring was then turned halfway to its next atom and it was relaxed again, which gained under 0.3 kJ/mol, if anything.", "ligand_atoms_at_bonding_distance": "Os has 9 C and 1 O", "dipole_D": 3.18, "structure_Å": "Os 0.047 -0.229 -0.079; O 0.929 -2.048 0.720; C -0.400 -2.013 2.767; C -2.628 -1.257 -1.734; C 2.327 1.319 -1.949; C 2.849 1.028 1.186; C -0.783 1.981 -2.375; C 0.121 1.666 2.725; C -2.158 2.161 0.532; C -0.099 -1.682 -1.695; C -1.422 -1.817 0.417; C -0.264 -1.937 1.270; C -1.360 -1.631 -1.007; C 1.289 1.388 -0.873; C 1.529 1.321 0.548; C -0.128 1.674 -1.066; C 0.297 1.569 1.243; C -0.742 1.765 0.249; H -0.320 -3.066 3.085; H 0.420 -1.458 3.245; H -1.365 -1.620 3.117; H -3.130 -2.166 -2.109; H -3.337 -0.722 -1.083; H -2.403 -0.625 -2.606; H 3.153 0.650 -1.668; H 1.902 0.941 -2.890; H 2.755 2.318 -2.151; H 3.423 1.959 1.337; H 2.726 0.544 2.164; H 3.452 0.357 0.558; H -0.622 3.037 -2.659; H -0.378 1.355 -3.184; H -1.868 1.811 -2.331; H 0.253 2.708 3.070; H -0.884 1.341 3.034; H 0.853 1.046 3.262; H -2.250 3.258 0.634; H -2.830 1.845 -0.278; H -2.523 1.707 1.465; H 0.634 -2.456 -1.464; H -0.123 -1.357 -2.741; H -2.383 -1.646 0.910"}}}, "run_times": ["r²SCAN single point on a molecule, to choose its spin, in VASP (42 atoms): 59 s on 16 vCPUs (AMD EPYC).", "rev-vdW-DF2 relaxation of a crystal and its cell in VASP (168 atoms): 2,179 s on 16 vCPUs (AMD EPYC).", "single points on a crystal, up to r²SCAN+rVV10, in VASP (168 atoms): 663 s on 16 vCPUs (AMD EPYC).", "single points on a crystal, up to PBE0, in VASP (168 atoms): 4,159 s on 16 vCPUs (AMD EPYC).", "rev-vdW-DF2 single point on a molecule in its crystal's shape, in VASP (42 atoms): 141 s on 16 vCPUs (AMD EPYC).", "a search of a molecule's shapes, with the learned potential OrbMol-v2 (42 atoms): 135 s on 8 vCPUs (AMD EPYC).", "rev-vdW-DF2 relaxation of a molecule in VASP, 3 runs (42 atoms): 1,178 to 1,577 s each on 16 vCPUs (AMD EPYC, Intel Xeon).", "single points on a molecule, up to r²SCAN+rVV10, in VASP (42 atoms): 302 s on 16 vCPUs (AMD EPYC).", "single points on a molecule, up to PBE0, in VASP (42 atoms): 141 s on 16 vCPUs (AMD EPYC)."]}